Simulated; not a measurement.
{"formula": "RbErS2", "space_group": "R-3m", "property": "relaxed structure and formation energy", "method": {"name": "r²SCAN+rVV10", "program": "our DFT code", "known_error": "On compounds with a large volume per atom in our tests, it missed measured formation enthalpies by 0.06 eV per atom and volumes by 1.7% on average. Its competing phases and elements may have used one too. Put on one zero, their energies agreed within 0.13 meV per atom in nine of ten, but about one magnetic run in fifty ended in another state."}, "notes": ["A learned potential took the relaxation's first steps, and DFT finished it. No distortion of lower symmetry was looked for, except any that an order of spins or orbitals brings, so the crystal may be unstable against one.", "The hull is built from a list of measured and predicted phases of these elements, in the same method. Most of those were relaxed by a learned potential and then loosely by DFT, which in a few left the potential's cell as it was.", "Our list of phases has no other structure of this formula, so none was compared.", "Er is calculated as trivalent, with its 4f electrons held in the core, so their moment and levels are left out. Its PAW file is pslibrary's, regenerated with an added f projector that was set by agreement with VASP.", "The gap in r²SCAN+rVV10 is usually too narrow, but the 4f levels that are left out, above all Pr's and Tb's, can really lie inside a wide gap, and make the real one narrower still."], "structure": {"cell": {"a": 3.998, "c": 22.811}, "sites": [["Rb", "3a", 0, 0, 0], ["Er", "3b", 0, 0, 0.5], ["S", "6c", 0, 0, 0.2307]], "relaxed_in": "r²SCAN+rVV10", "before_relaxation": {"source": "a measured one from the Crystallography Open Database", "space_group": "R-3m", "cell": {"a": 4.026, "c": 22.802}, "sites": [["Rb", "3a", 0, 0, 0], ["Er", "3b", 0, 0, 0.5], ["S", "6c", 0, 0, 0.2311]]}}, "values": {"formation_energy_eV_per_atom": -2.177, "energy_above_hull_meV_per_atom": 0, "band_gap_eV": 2.63, "gap_is_direct": false, "least_direct_gap_eV": 3.36, "density_g_per_cm3": 5.0, "volume_Å3_per_atom": 26.31, "magnetic_order_without_4f_moments": "none", "dimensions_of_bonding": 3, "is_polar": false, "nearest_neighbours_Å": {"Er–S": 2.73, "Rb–S": 3.29}, "neighbours": {"Rb": "6 S at 3.29 Å", "Er": "6 S at 2.73 Å [ErS₆ octahedron, angles 86 to 94°]", "S": "3 Er at 2.73 Å and 3 Rb at 3.29 Å"}, "shortest_distances_of_other_pairs_Å": {"Rb–Rb": 4.0, "Er–Er": 4.0}, "lowest_mixture_of_other_formulas": [{"formula": "Rb3Er7S12", "space_group": "Pmn2_1", "share_of_atoms": 0.786, "formation_energy_eV_per_atom": -2.293, "structure_is_from": "the Materials Project"}, {"formula": "Rb2S", "space_group": "Fm-3m", "share_of_atoms": 0.214, "formation_energy_eV_per_atom": -1.227, "structure_is_from": "the Materials Project"}], "energy_above_that_mixture_meV_per_atom": -112}, "measured": ["Measured at 293 K: a = 4.026 Å and c = 22.802 Å (European Journal of Solid State and Inorganic Chemistry 33, 213, 1996; COD 4030787). The relaxed volume is 1.4% smaller. In the measured cell, the relaxed fractional coordinates put every atom within 0.01 Å of its measured place.", "Measured: volume 26.67 Å³/atom (293 K, diffraction)."], "notes_on_the_results": {"notes": ["The formation energy is relative to bcc Rb, hcp Er (with weak ferromagnetic 5d moments in r²SCAN+rVV10; another order or stacking of that metal may lie slightly lower) and orthorhombic S₈.", "The relaxed crystal is itself among the listed phases, one from the Materials Project, and the Materials Project or the COD lists a sample in its space group.", "Formation energies here have false steps from one lanthanide to the next. The energy above the hull mostly cancels these steps. These calculations overstate the lanthanides' contraction. In our r²SCAN tests against measured cells, insulators' volumes were typically 2% too large with Pr or Nd and 1 to 2% too small with Dy to Tm, against 0.5% too large with Y, La or Lu.", "No moments survive from a start with parallel spins.", "The band gap is indirect, from Γ to the zone-boundary point k = (0, 0.5, 1). The least direct gap lies at the zone-boundary point k = (0, 0.5, 1). Here k is in the reciprocal axes of the conventional cell."]}, "run_times": {"relaxation_and_ground_state": ["Our DFT code, r²SCAN+rVV10 single point, 2 runs (4 atoms): 5 s (400 k-points) and 6 s (100 k-points, spin-polarised) on 4 vCPUs (Intel Xeon).", "Our DFT code, r²SCAN+rVV10 relaxation (4 atoms, 100 k-points, 4 steps): 5 s on 4 vCPUs (AMD EPYC 9R45).", "Our DFT code, r²SCAN+rVV10 single point with band energies, 2 runs (4 atoms, 100 k-points): 6 s (bands at 80 k-points) and 10 s (bands at 36 k-points) on 4 vCPUs (Intel Xeon).", "Together these used 2.1 vCPU-minutes."]}}